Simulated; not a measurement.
{"property": "capture of carriers at a defect's level", "host": "wurtzite AlN", "formula": "AlN", "space_group": "P6_3mc", "defect": "Os on a site of Al", "symbol": "Os_Al", "level": "(-2/-3)", "series": ["Capture at the levels of Os_Al in wurtzite AlN", "Capture at the (-2/-3) level of Os_Al in wurtzite AlN, alone and with a neighbouring defect", "Capture at the (-2/-3) level of defects on a site of Al in wurtzite AlN", "Capture at the (-2/-3) level of Os on a cation's site, in several hosts"], "method": "Every value is calculated by DFT, and not measured, in our plane-wave PAW DFT code. Each is under its method's name: the screened hybrid HSE06; DD-r²SCAN, which is r²SCAN with a share of 1/ε∞ = 0.236 of unscreened exact exchange; the middle-range hybrid HISS; or plain r²SCAN, whose gap is too narrow. The cell has 160 sites, on r²SCAN's lattice, with one mean-value k-point and smooth cutoffs centred on 480 eV (HSE06 and HISS) and 540 eV (DD-r²SCAN and r²SCAN). Each charge's start came from a search of many sites, shapes and spins in r²SCAN and HSE06. HSE06 relaxed those starts. To find two states that a downhill path joins, one charge's structure is then given the other charge and relaxed. Each method relaxed both states at those spins, and followed each along the line through the minima, with closed shells kept unpolarised. Lower electronic states were searched for at both minima's structures, and not at the other points. The points take a looser SCF tolerance than the default, which moved a test's energy by under 0.2 meV. Where the carrier leaves its orbital on the defect, the difference of the two curves is extended as a straight line. Levels have Kumagai and Oba's correction (Phys. Rev. B 89, 195205), and count from that method's own band edges. The ions beyond the cell are added, as a second vibration that a point charge displaces, to the relaxation energies, Huang–Rhys factors, light, barriers and cross-sections. Cross-sections follow Alkauskas, Yan and Van de Walle (Phys. Rev. B 90, 075202), on each method's anharmonic curves. All take HSE06's electron–phonon coupling with the bands within 26 meV of the edge, uncorrected for the cell's charge, and a point charge's Sommerfeld factor at HSE06's harmonic mean mass. That analysis is by our own code. There is no spin–orbit coupling, dispersion term, vibrational entropy or narrowing of the gap by vibrations.", "lab_check": {"result": "This kind missed most of the marks that were set before it was compared with measurements. Only its levels passed. The figures are HSE06's, mostly for Si, Ge and GaN, and no gate oxide or silicon nitride was checked.", "levels": "Passed in HSE06 and DD-r²SCAN, and missed in the other two. 55 of 57 were found, and missed by 0.13 eV on average (10% of the gap), and by up to 0.67. DD-r²SCAN's missed by 0.13, HISS's by 0.18 and r²SCAN's by 0.28. Differences within a host missed by 0.14 eV, which is 90% of their mean size, though those over 0.2 eV had the right sign in 93% of pairs. The only three in oxides (Ga₂O₃ and ZnO) were all about 0.4 eV too shallow (34 to 71% of their depth). HSE06's gaps of GaN and AlN are 8% too narrow, and the other hybrids' 5 to 16% too wide. Oxides' gaps may be further off.", "relaxation_energies": "Missed. 20 were too large by 0.17 eV on average (53% of the measured mean), as an offset and not a factor, and the other hybrids' were larger still. In GaN about 0.07 eV of that comes from how the measured ones are defined. Changes within a host were good to 28%, and those over 0.1 eV had the right sign in 96% of pairs. Ten phonon energies were 37% too low, largely as they leave out the ions beyond the cell.", "light": "Missed. All 16 energies were too low, by 0.45 eV on average (17%; DD-r²SCAN's missed by 12% and HISS's by 11%) and by up to 1.3 in ZnO, though changes over 0.2 eV within a host all had the right sign. Ten widths in GaN were within 11% on average, but their order was unreliable.", "cross_sections": "Missed badly. 30 of 44 got a value. The 16 that release under three times their relaxation energy were off by a median factor of 10, and by up to 10⁵. The other 14 were off by a median factor of about 6,000, and by up to 10¹⁰ or more, nearly all too low, as were all 7 at attractive centres.", "barriers": "Missed. The cross-sections' own had a value for only 11, which missed by 0.02 eV on average, or as much as their size. Of the 16 classical barriers on the curves, 8 were under 0.1 eV, and the rest were 0.12 to 2.3 eV. So a high barrier or a small cross-section here doesn't show that the real capture is slow."}, "known_error": "A random sample, of 69 levels of 25 defects, was repeated in HSE06 in a cell about twice as large, at one k-point. In gaps over 2 eV the levels moved by 0.3% of the gap on average, the relaxation energies by 1.5% of their mean and the barriers by 5% of theirs. In narrower gaps those were 1.3%, 7% and 27%, the last mostly in a few cases. Cross-sections typically moved under twofold, but at worst by over 10⁵ (in Ge). By the later, fuller set of those repeats, about one in nine distances between the minima, and one in seven Huang–Rhys factors, moved by 10% or more. Searching 26 crossings in all coordinates changed their barriers by about 20% of their mean, and lowered 5 by over 0.1 eV. In a small cell, VASP's HSE06 repeated 172 sums of the two relaxation energies to 0.3% of their mean in the wider gaps, and to 0.5% in the narrower. In one more it ended in another electronic state, and was 55% higher. A barrier that rests on an extended curve is rough. Searching 47 defects again, with three times the random moves, found a state that was over 0.1 eV lower at 5 of their 154 stable charges (3%), all in oxides.", "definitions": "Q is the mass-weighted distance along the straight line from the higher charge's minimum (x = 0) to the lower's (x = 1). A charge's relaxation energy is its energy at the other's structure above its own minimum. Its phonon energy is from the cell's curvature along Q about that minimum, and its Huang–Rhys factor counts the phonons in its relaxation. A barrier on the curves is the least classical energy at which the two states meet, with the carrier at its band's edge. Tunnelling or a crossing off the line can make a real activation energy far lower, and a repulsive centre's field adds to it. Marcus's is (released − λ)²/4λ, for the mean relaxation energy λ, where the two are within twofold. A capture is inverted if it releases more than the final charge's relaxation energy. Light's energies are vertical ones, between the level and that band's edge. They're given where they lie in the gap and both charges keep the carrier on the defect, and don't show that it glows. A width is at half height, for a Gaussian. It takes one vibration along the line for all those in the cell, and so is narrower than they would give wherever soft and stiff ones both take part. A cross-section is for direct capture by many phonons alone, into one final structure, and is the coefficient over √(3kT/m), with the density-of-states mass. It leaves out capture through excited or hydrogen-like states, other vibrations, Auger capture and light, so a real one can be far larger. The carrier is taken to be in its band, though many oxides trap holes by themselves. A host's atom between the sites, with an empty site beside it, has sometimes just swung aside by about 1 Å, with its bonds whole. A small v is a vacancy.", "band_gap_eV": {"HSE06": 5.59, "DD-r²SCAN": 6.65, "HISS": 6.62, "r²SCAN": 4.91}, "level_above_valence_band_eV": {"HSE06": 5.26, "DD-r²SCAN": 5.87, "HISS": 6.0, "r²SCAN": 4.59}, "distance_between_the_minima_u½Å": {"HSE06": 3.62, "DD-r²SCAN": 3.79, "HISS": 3.93, "r²SCAN": 3.44}, "longest_move_of_an_atom_Å": {"HSE06": 0.24, "DD-r²SCAN": 0.25, "HISS": 0.26, "r²SCAN": 0.23}, "part_of_each_relaxation_energy_from_ions_beyond_the_cell_eV": 0.2, "states": [{"charge": -2, "net_spin_μB": 3, "structure_in_HSE06": "One Os lies 0.34 Å from a 4-fold site of Al, with 4 N at 2.10 to 2.21 Å.", "relaxation_energy_eV": {"HSE06": 0.9, "DD-r²SCAN": 0.97, "HISS": 1.0, "r²SCAN": 0.88}, "phonon_energy_meV": {"HSE06": 20, "DD-r²SCAN": 20, "HISS": 19, "r²SCAN": 20}, "Huang_Rhys_factor": {"HSE06": 38.0, "DD-r²SCAN": 41.0, "HISS": 43.0, "r²SCAN": 35.0}}, {"charge": -3, "net_spin_μB": 2, "structure_in_HSE06": "One Os lies 0.58 Å from a 4-fold site of Al, with 4 N at 2.03 to 2.31 Å. Of the host's other atoms, these have drawn together: Al–N from 3.08 to 2.11 Å.", "relaxation_energy_eV": {"HSE06": 0.95, "DD-r²SCAN": 1.01, "HISS": 1.03, "r²SCAN": 0.92}, "phonon_energy_meV": {"HSE06": 24, "DD-r²SCAN": 24, "HISS": 23, "r²SCAN": 24}, "Huang_Rhys_factor": {"HSE06": 33.0, "DD-r²SCAN": 36.0, "HISS": 37.0, "r²SCAN": 31.0}}], "electron_capture": {"reaction": "Os_Al(-2) + e⁻ → Os_Al(-3)", "centre": "repulsive", "energy_released_eV": {"HSE06": 0.34, "DD-r²SCAN": 0.77, "HISS": 0.62, "r²SCAN": 0.31}, "barrier_on_the_curves_eV": {"DD-r²SCAN": 0.01, "HISS": 0.04}, "Marcus's_barrier_eV": {"HSE06": 0.09, "DD-r²SCAN": 0.01, "HISS": 0.04, "r²SCAN": 0.1}, "absorbed_light_that_frees_the_carrier_eV": {"HSE06": 1.24, "DD-r²SCAN": 1.75, "HISS": 1.61, "r²SCAN": 1.2}, "doubts_on_the_cross_section": "With the coupling at Os_Al(-2) instead, HSE06 gives 1.6e-19 cm².", "direct_multiphonon_cross_section_at_300_K_cm²": {"HSE06": 9.2e-21, "DD-r²SCAN": 2.8e-19, "HISS": 9.9e-20, "r²SCAN": 8.1e-21}, "its_range_among_the_hybrids_in_decades": 1.5, "in_HSE06": {"coupling_eV_per_u½Å": 0.016, "coupling_taken_at": "Os_Al(-3)", "Sommerfeld_factor_at_300_K": 0.00012, "coefficient_at_300_K_cm³_per_s": 2e-13, "cross_section_cm²": {"150 K": 1.1e-22, "450 K": 6.5e-20}, "its_activation_energy_near_300_K_eV": 0.14}}, "hole_capture": {"reaction": "Os_Al(-3) + h⁺ → Os_Al(-2)", "centre": "attractive", "energy_released_eV": {"HSE06": 5.26, "DD-r²SCAN": 5.87, "HISS": 6.0, "r²SCAN": 4.59}, "barrier_rests_on_an_extended_curve_in": "DD-r²SCAN, HISS and r²SCAN", "barrier_on_the_curves_eV": {"HSE06": "over 2.5", "DD-r²SCAN": "over 2.5", "HISS": "over 2.5", "r²SCAN": "over 2.5"}, "Marcus's_barrier_eV": {"HSE06": "over 2.5", "DD-r²SCAN": "over 2.5", "HISS": "over 2.5", "r²SCAN": "over 2.5"}, "emitted_light_eV": {"HSE06": 4.35, "DD-r²SCAN": 4.9, "HISS": 5.0, "r²SCAN": 3.71}, "its_width_at_0_K_eV": {"HSE06": 0.46, "DD-r²SCAN": 0.47, "HISS": 0.47, "r²SCAN": 0.46}, "doubts_on_the_cross_section": "In HSE06 the capture releases over three times its relaxation energy, where one vibration gives far too little, and other routes usually take over. An attractive centre often captures much faster through its hydrogen-like states.", "direct_multiphonon_cross_section_at_300_K_cm²": {"HSE06": "under 1e-24", "DD-r²SCAN": "under 1e-24", "HISS": "under 1e-24", "r²SCAN": "under 1e-24"}, "in_HSE06": {"coupling_eV_per_u½Å": 0.0094, "coupling_taken_at": "Os_Al(-2)", "Sommerfeld_factor_at_300_K": 47.0}}, "agreement_between_methods": {"the_level_lies": {"in the gap's upper half": "HSE06, DD-r²SCAN, HISS and r²SCAN"}, "the_lower_barrier_on_the_curves_is": {"the electron's": "HSE06, DD-r²SCAN, HISS and r²SCAN"}, "the_electron's_capture_is": {"not inverted": "HSE06, DD-r²SCAN, HISS and r²SCAN"}, "the_hole's_capture_is": {"inverted": "HSE06, DD-r²SCAN, HISS and r²SCAN"}, "range_of_λ_among_the_hybrids_as_percent_of_its_mean": 9}, "atoms_in_HSE06": {"orbital_that_takes_the_carrier": "By Löwdin's projections at x = 0.5 and one k-point, which can make like atoms differ, it has 60% on Os1 (mostly d), and 2% on the half of the atoms that is furthest from the defect.", "bonds_and_near_distances_that_change_most_Å_from_-2_to_-3": ["Al1–N1 2.405 → 2.114", "N2–Os1 2.212 → 2.314", "N4–Os1 2.212 → 2.314", "N3–Os1 2.212 → 2.313", "Al1–N5 1.989 → 2.082", "N1–Os1 2.104 → 2.026"], "columns": "atom | place at x = 0, in Å from the defect's middle | move to x = 1, in Å | moments at x = 0 and 1, in μB | Bader charges likewise", "nearest_atoms": ["Os1 | 0.00 0.00 0.00 | 0.00 0.00 0.24 | 1.92 1.26 | 0.25 -0.33", "N1 | 0.00 0.00 2.10 | 0.00 0.00 0.16 | 0.08 0.14 | -2.30 -2.29", "N2 | 1.70 0.98 -1.02 | -0.04 -0.02 -0.03 | 0.09 0.04 | -2.29 -2.33", "N3 | -1.70 0.99 -1.02 | 0.04 -0.02 -0.03 | 0.10 0.04 | -2.29 -2.33", "N4 | 0.00 -1.96 -1.03 | 0.00 0.04 -0.03 | 0.09 0.03 | -2.29 -2.33", "Al1 | 0.00 0.00 4.51 | 0.00 0.00 -0.13 | 0.01 0.01 | 2.49 2.50", "N5 | 0.00 0.00 6.50 | 0.00 0.00 -0.04 | 0.00 0.00 | -2.48 -2.47"]}, "curves_in_HSE06": {"columns": "x | Q in u½Å | the cell's energy in eV above its own minimum, of Os_Al(-2) | of Os_Al(-3). Brackets mark a point that the curve leaves out, as one charge's electrons are changing their state there or before it, and a dash one that wasn't obtained.", "points": ["-2.66 | -9.61 | 2.705 | –", "-1.81 | -6.56 | 1.349 | –", "-1.07 | -3.86 | 0.545 | (2.230)", "-0.47 | -1.69 | 0.119 | 1.434", "0.00 | 0.00 | 0.000 | 0.746", "0.25 | 0.90 | 0.039 | 0.441", "0.50 | 1.81 | 0.164 | 0.205", "0.75 | 2.71 | 0.383 | 0.054", "1.00 | 3.62 | 0.705 | 0.000", "1.41 | 5.10 | 1.477 | 0.159", "1.79 | 6.46 | 2.492 | 0.624", "2.15 | 7.78 | 3.806 | 1.432", "2.50 | 9.05 | 5.483 | 2.646"]}, "host_crystal": {"primitive_cell_Å": ["3.1071 0.0000 0.0000", "-1.5536 2.6908 0.0000", "0.0000 0.0000 4.9789"], "supercell_matrix": [[-4, 0, 0], [1, -2, 2], [2, 5, 0]], "nearest_image_Å": 12.4, "means_over_directions_in_r²SCAN": {"optical_permittivity": 4.24, "static_permittivity": 8.23, "mean_longitudinal_optical_phonon_meV": 113}, "masses_of_one_band_and_valley_in_HSE06": {"electron": {"density_of_states": 0.3, "harmonic_mean": 0.3}, "hole": {"density_of_states": 1.6, "harmonic_mean": 0.64}}}, "run_times": ["HSE06 relaxation and search for lower electronic states in our DFT code, 3 runs (160 atoms): 18 to 25 s each on one H100.", "HSE06 in our DFT code: both charges' relaxations, the points of both curves, and the searches for lower electronic states (160 atoms): 179 s on one H100.", "HSE06 relaxation of the perfect supercell, and band edges in the primitive cell, in our DFT code (160 atoms): 16 s on one H200.", "HSE06 electron–phonon couplings with the band edges in our DFT code (160 atoms): 137 s on one H100.", "DD-r²SCAN in our DFT code: both charges' relaxations, the points of both curves, and the searches for lower electronic states (160 atoms): 288 s on one H100.", "DD-r²SCAN relaxation of the perfect supercell, and band edges in the primitive cell, in our DFT code (160 atoms): 15 s on one H200.", "HISS in our DFT code: both charges' relaxations, the points of both curves, and the searches for lower electronic states (160 atoms): 228 s on one H100.", "HISS relaxation of the perfect supercell, and band edges in the primitive cell, in our DFT code (160 atoms): 34 s on one H200.", "r²SCAN in our DFT code: both charges' relaxations, the points of both curves, and the searches for lower electronic states (160 atoms): 1,073 s on 32 vCPUs (Intel Xeon).", "r²SCAN relaxation of the perfect supercell, and band edges in the primitive cell, in our DFT code (160 atoms): 20 s on one H200."]}